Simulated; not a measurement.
{"material": "amorphous Lu₂Zr₂O₇ on SiGe", "family": "amorphous insulators on silicon, germanium and other cubic channels", "design": {"channel": "SiGe", "host": "Lu", "guest": "Zr", "share": 0.5, "nitrogen": 0}, "what": "one cell of amorphous Lu₂Zr₂O₇", "formula": "Lu18Zr18O63", "method": "Quenched from the melt with the learned potential PET-MAD, which also gave the vibrations, and relaxed with its cell in r²SCAN (our DFT code). The gap with vibrations is from one snapshot, so its difference from the gap at rest is noisy. A gap is at Γ. It passes over one filled level for every 20 anions, and up to as many empty ones that are spread over fewer than ten atoms. The optical permittivity is from r²SCAN in VASP.", "check_against_measurements": {"summary": "This method failed its check, against internal photoemission from one group on 12 channels and photoemission from seven groups on silicon. Between channels, a change in the insulator's conduction edge over the channel's valence edge was 0.68 eV off (root mean square), where 0.5 was allowed and predicting no change gives 0.70. A change of insulator was 0.69 eV off for electrons, against 0.64, and 0.87 for holes, against 0.92. Without silica, both were about twice as far off as predicting no change. Against internal photoemission, the conduction edges of insulators other than silica lay 0.5 eV too low on silicon, on average, and 0.5 eV too high on germanium. Barriers for holes were 0.7 eV too high on average, and Al₂O₃'s and HfO₂'s on silicon 0.9 to 2.3 eV too high. Nine of the alloy channels weren't compared, SiGe among them. The channel's gap, which the barrier for electrons subtracts, is unchecked, as are the density, the permittivity and the bonds.", "properties": {}}, "caveats": ["By our own rule, a cell is partly crystallised if its cations' strongest Bragg peak is over half a perfect crystal's. Glassy ones have 0.15 to 0.4 of it, and some lie between.", "The hybrid's gaps of these glasses can miss those of real films by about 2 eV either way. Silica's is 9.9 eV against a measured 8.9 (Afanas'ev and Stesmans, 2000)."], "quench_ps": 14.4, "partly_crystallised": false, "density_g_cm3": 7.43, "optical_permittivity_zz": 4.178, "gap_ev": {"r2scan": 4.242, "hse06": 5.466, "dielectric_dependent_pbe0": 6.126, "dielectric_dependent_pbe0_with_vibrations": 5.881}, "cations": {"Lu": {"anions_around": 6.722, "median_bond_angstrom": 2.241}, "Zr": {"anions_around": 6.611, "median_bond_angstrom": 2.134}}, "largest_force_left_ev_angstrom": 0.043, "structure_from_learned_potential": {"lattice_angstrom": [[10.899, 0.0, 0.0], [0.0, 10.899, 0.0], [0.0, 0.0, 10.899]], "sites_fractional": [["O", 0.9362, 0.5307, 0.7365], ["Zr", 0.9711, 0.1653, 0.8223], ["O", 0.7776, 0.6786, 0.872], ["O", 0.65, 0.6671, 0.1017], ["Zr", 0.5177, 0.2674, 0.44], ["Zr", 0.8994, 0.858, 0.8011], ["O", 0.1474, 0.2024, 0.2584], ["Zr", 0.6795, 0.7894, 0.4217], ["O", 0.367, 0.1081, 0.1883], ["O", 0.6326, 0.6951, 0.587], ["Lu", 0.7053, 0.3233, 0.77], ["O", 0.1302, 0.9673, 0.2263], ["O", 0.9832, 0.7737, 0.9537], ["O", 0.7671, 0.4461, 0.6007], ["O", 0.5277, 0.7048, 0.3512], ["Lu", 0.7461, 0.0567, 0.2583], ["Lu", 0.4877, 0.8325, 0.6561], ["Lu", 0.9607, 0.3656, 0.5954], ["O", 0.8527, 0.2207, 0.6843], ["Lu", 0.2525, 0.5564, 0.098], ["O", 0.8293, 0.9649, 0.4249], ["O", 0.3682, 0.1287, 0.9471], ["Zr", 0.6649, 0.0356, 0.9209], ["Lu", 0.2651, 0.3576, 0.3197], ["O", 0.7944, 0.6495, 0.3634], ["O", 0.1142, 0.5349, 0.9494], ["O", 0.1119, 0.7804, 0.72], ["O", 0.8838, 0.181, 0.186], ["O", 0.6876, 0.8683, 0.2368], ["Zr", 0.751, 0.6092, 0.6956], ["Zr", 0.7642, 0.3029, 0.0776], ["O", 0.6458, 0.148, 0.3919], ["Lu", 0.9976, 0.6163, 0.2817], ["O", 0.8179, 0.4114, 0.931], ["O", 0.3524, 0.8629, 0.2717], ["O", 0.4578, 0.3193, 0.2641], ["O", 0.3498, 0.1672, 0.4431], ["O", 0.6002, 0.4367, 0.4122], ["O", 0.8272, 0.4067, 0.2309], ["Zr", 0.2806, 0.0209, 0.3368], ["Zr", 0.1122, 0.8347, 0.0847], ["Lu", 0.4456, 0.1628, 0.7641], ["Lu", 0.0088, 0.907, 0.3723], ["O", 0.5307, 0.9317, 0.026], ["O", 0.5834, 0.223, 0.8909], ["O", 0.2601, 0.7562, 0.9779], ["Zr", 0.4669, 0.2376, 0.084], ["O", 0.5849, 0.2251, 0.6252], ["Lu", 0.5216, 0.5161, 0.2421], ["Zr", 0.2707, 0.6851, 0.8008], ["O", 0.3669, 0.6743, 0.6096], ["O", 0.3146, 0.8756, 0.7587], ["O", 0.5231, 0.9882, 0.7965], ["O", 0.021, 0.9993, 0.7603], ["O", 0.795, 0.9164, 0.9809], ["O", 0.1159, 0.3194, 0.464], ["O", 0.2718, 0.0961, 0.6828], ["Zr", 0.9343, 0.5615, 0.9296], ["Lu", 0.7316, 0.0736, 0.5672], ["O", 0.8737, 0.7548, 0.6485], ["O", 0.1017, 0.7437, 0.4384], ["O", 0.432, 0.6247, 0.1011], ["Lu", 0.2032, 0.3844, 0.8594], ["O", 0.9436, 0.817, 0.2074], ["O", 0.4722, 0.7404, 0.8417], ["O", 0.365, 0.3834, 0.5076], ["O", 0.1569, 0.6948, 0.1939], ["Lu", 0.5087, 0.7998, 0.1711], ["Zr", 0.8024, 0.7651, 0.0924], ["O", 0.3297, 0.5406, 0.2988], ["O", 0.3602, 0.5271, 0.8692], ["O", 0.6451, 0.1491, 0.109], ["O", 0.1248, 0.0275, 0.476], ["O", 0.3398, 0.3225, 0.7313], ["Zr", 0.2382, 0.2516, 0.5837], ["O", 0.9654, 0.5186, 0.4614], ["Lu", 0.1979, 0.148, 0.0762], ["O", 0.3034, 0.3451, 0.0632], ["Zr", 0.1868, 0.9408, 0.6337], ["O", 0.6009, 0.4976, 0.7677], ["O", 0.7659, 0.985, 0.7557], ["O", 0.0946, 0.445, 0.2346], ["O", 0.3239, 0.8974, 0.5098], ["O", 0.6063, 0.927, 0.5264], ["Zr", 0.7813, 0.4642, 0.4091], ["Lu", 0.4189, 0.4931, 0.665], ["Zr", 0.9902, 0.296, 0.2939], ["Lu", 0.3173, 0.7177, 0.4044], ["O", 0.1946, 0.9738, 0.9895], ["Lu", 0.0472, 0.6407, 0.6029], ["O", 0.8991, 0.6034, 0.1043], ["O", 0.8694, 0.289, 0.4365], ["O", 0.081, 0.2412, 0.9489], ["O", 0.1933, 0.5346, 0.6981], ["O", 0.8148, 0.1733, 0.9279], ["Lu", 0.5467, 0.5897, 0.9422], ["O", 0.5935, 0.3959, 0.081], ["Zr", 0.3719, 0.9282, 0.9275], ["O", 0.0918, 0.279, 0.7143]]}, "structure_after_r2scan": {"lattice_angstrom": [[10.967, -0.144, 0.087], [-0.144, 11.029, -0.15], [0.087, -0.15, 10.72]], "sites_fractional": [["O", 0.9338, 0.5357, 0.733], ["Zr", 0.9662, 0.1629, 0.82], ["O", 0.7758, 0.6767, 0.8719], ["O", 0.6515, 0.6668, 0.0992], ["Zr", 0.516, 0.2649, 0.4375], ["Zr", 0.8966, 0.8592, 0.8036], ["O", 0.1439, 0.2081, 0.2515], ["Zr", 0.6806, 0.785, 0.423], ["O", 0.3665, 0.1083, 0.191], ["O", 0.6305, 0.6976, 0.5913], ["Lu", 0.7, 0.3298, 0.7666], ["O", 0.1353, 0.9662, 0.2324], ["O", 0.9796, 0.7765, 0.9576], ["O", 0.7667, 0.4459, 0.6016], ["O", 0.5279, 0.7063, 0.3531], ["Lu", 0.7486, 0.0576, 0.2555], ["Lu", 0.487, 0.8335, 0.6529], ["Lu", 0.963, 0.3669, 0.5957], ["O", 0.8487, 0.2236, 0.6852], ["Lu", 0.2516, 0.5581, 0.098], ["O", 0.8372, 0.9831, 0.4237], ["O", 0.3719, 0.1236, 0.9497], ["Zr", 0.6661, 0.0351, 0.921], ["Lu", 0.2617, 0.3624, 0.3185], ["O", 0.7935, 0.6449, 0.3699], ["O", 0.1094, 0.5309, 0.9505], ["O", 0.1122, 0.7792, 0.7268], ["O", 0.8825, 0.1834, 0.1835], ["O", 0.6937, 0.8663, 0.2389], ["Zr", 0.7492, 0.6115, 0.6926], ["Zr", 0.7648, 0.3012, 0.0769], ["O", 0.6432, 0.1478, 0.3892], ["Lu", 0.9948, 0.6156, 0.2806], ["O", 0.8218, 0.4067, 0.9272], ["O", 0.3557, 0.8598, 0.2665], ["O", 0.4526, 0.3207, 0.2648], ["O", 0.3594, 0.1554, 0.4519], ["O", 0.6001, 0.4364, 0.4122], ["O", 0.8341, 0.4082, 0.2286], ["Zr", 0.2889, 0.0162, 0.3366], ["Zr", 0.1143, 0.8324, 0.0876], ["Lu", 0.4445, 0.1636, 0.7644], ["Lu", 0.0115, 0.9141, 0.3791], ["O", 0.5314, 0.9317, 0.0282], ["O", 0.5858, 0.2244, 0.8925], ["O", 0.26, 0.7541, 0.98], ["Zr", 0.4694, 0.2381, 0.0841], ["O", 0.583, 0.2283, 0.6237], ["Lu", 0.5226, 0.517, 0.2424], ["Zr", 0.2688, 0.6845, 0.7972], ["O", 0.3646, 0.6726, 0.6081], ["O", 0.3149, 0.8741, 0.759], ["O", 0.5233, 0.9907, 0.7941], ["O", 0.0199, 0.9979, 0.7596], ["O", 0.791, 0.9145, 0.9807], ["O", 0.1153, 0.3161, 0.4636], ["O", 0.2683, 0.0943, 0.6932], ["Zr", 0.9332, 0.56, 0.9273], ["Lu", 0.7313, 0.0804, 0.5656], ["O", 0.8739, 0.7557, 0.6462], ["O", 0.101, 0.7531, 0.4442], ["O", 0.433, 0.6249, 0.1016], ["Lu", 0.2008, 0.381, 0.8597], ["O", 0.9458, 0.817, 0.2129], ["O", 0.4711, 0.7468, 0.8422], ["O", 0.359, 0.3751, 0.5037], ["O", 0.1586, 0.6958, 0.1994], ["Lu", 0.5147, 0.7989, 0.1706], ["Zr", 0.8056, 0.7663, 0.0926], ["O", 0.3304, 0.5425, 0.2998], ["O", 0.3559, 0.5312, 0.8652], ["O", 0.6433, 0.1485, 0.1102], ["O", 0.1346, 0.036, 0.4846], ["O", 0.3377, 0.3193, 0.729], ["Zr", 0.2333, 0.2382, 0.5803], ["O", 0.9677, 0.5171, 0.4584], ["Lu", 0.1997, 0.1474, 0.0714], ["O", 0.3064, 0.3427, 0.0571], ["Zr", 0.1881, 0.9382, 0.6396], ["O", 0.5963, 0.4988, 0.7639], ["O", 0.7697, 0.9866, 0.7553], ["O", 0.0971, 0.4489, 0.232], ["O", 0.3259, 0.8959, 0.5098], ["O", 0.6126, 0.9258, 0.5259], ["Zr", 0.7814, 0.4598, 0.4089], ["Lu", 0.4134, 0.4915, 0.6587], ["Zr", 0.991, 0.2992, 0.2904], ["Lu", 0.3102, 0.7198, 0.4001], ["O", 0.1954, 0.969, 0.9908], ["Lu", 0.0468, 0.6422, 0.6032], ["O", 0.8959, 0.6054, 0.1045], ["O", 0.8675, 0.2903, 0.4356], ["O", 0.0808, 0.2346, 0.9478], ["O", 0.1883, 0.5336, 0.6938], ["O", 0.816, 0.168, 0.9339], ["Lu", 0.5428, 0.5993, 0.9353], ["O", 0.5987, 0.3925, 0.0873], ["Zr", 0.3741, 0.9262, 0.93], ["O", 0.0884, 0.2764, 0.7128]]}, "run_times": ["r²SCAN and HSE06 on the channel's crystal in our DFT code (8 atoms): 40 s on 16 vCPUs (AMD EPYC).", "melt, quench and vibrations of the glass with PET-MAD, 6 runs (99 atoms): 1,345 to 3,132 s each on 4 vCPUs (AMD EPYC, Intel Xeon).", "r²SCAN relaxation of the glass in our DFT code, 6 runs (99 atoms): 239 to 642 s each on 16 vCPUs (AMD EPYC, Intel Xeon).", "levels of the glass in our DFT code, once with HSE06 and twice with dielectric-dependent PBE0, 6 runs (99 atoms): 578 to 1,385 s each on 16 vCPUs (AMD EPYC, Intel Xeon).", "melt and quench of the insulator on the channel with PET-MAD, 10 runs (214 atoms): 534 to 3,500 s each on 16 vCPUs (AMD EPYC, Intel Xeon).", "r²SCAN relaxation of the stack in our DFT code, 10 runs (214 atoms): 183 to 597 s each on 16 vCPUs (AMD EPYC, Intel Xeon)."]}